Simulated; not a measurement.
{"formula": "Cs2NaInBr4", "space_group": "P2/m", "property": "refractive index and optical absorption", "method": {"name": "r²SCAN+rVV10 by independent particles, moved to HSE06's gap, without excitons, local fields, phonons or spin–orbit coupling", "program": "dft", "known_error": "In our tests on 54 crystals with direct gaps over 1.2 eV, it missed the refractive index measured below the gap by 3% on average, while Abbe numbers were about a quarter too high, and absorption near the edge was often only half the measured."}, "notes": ["The onsets share the error of HSE06's gap. In our tests on 31 oxides and halides of Zn, Cd, Ga, In, Ge, Sn or Sb, HSE06's gap was nearly always narrower than the measured one, by 0.55 eV on average.", "Coordinates of k are in the reciprocal axes of the conventional cell.", "The remaining notes are on the crystal's structure and ground state.", "The gap of a halide in r²SCAN+rVV10 is typically 25 to 35% too narrow, by our tests."], "structure": {"cell": {"a": 8.284, "b": 4.707, "c": 8.266, "beta": 108.73}, "sites": [["Cs", "1a", 0, 0, 0], ["Cs", "1e", 0.5, 0.5, 0], ["Na", "1f", 0, 0.5, 0.5], ["In", "1g", 0.5, 0, 0.5], ["Br", "2m", 0.2221, 0, 0.7065], ["Br", "2n", 0.2445, 0.5, 0.2888]], "relaxed_in": "r²SCAN+rVV10", "starting_structure": "a calculated one from the Alexandria database"}, "values": {"refractive_index_at_long_wavelengths": 1.82, "electronic_permittivity": 3.31, "refractive_index_at_589_nm": 1.88, "refractive_index_at_589_nm_by_polarisation": {"nearly perpendicular to the ab plane": 1.87, "along b": 1.87, "at 9° from a": 1.89}, "birefringence_at_long_wavelengths": 0.02, "birefringence_at_589_nm": 0.017, "abbe_number": 18, "onset_of_direct_absorption_at_1_per_μm_eV": 3.74, "onset_above_band_gap_eV": 0.29, "onset_of_direct_absorption_at_10_per_μm_eV": 4.1, "direct_absorption_at_589_nm_per_μm": 0, "efficiency_of_an_ideal_solar_cell_0.5_μm_thick_by_direct_absorption_percent": 0.4}, "ground_state": {"method": "r²SCAN+rVV10", "program": "dft", "energy_above_hull_meV_per_atom": 86, "magnetic_order": "none"}, "notes_on_the_results": {"notes": ["Every transition is moved up by 0.55 eV, which makes the least direct gap 3.68 eV, as in HSE06. The band gap in HSE06 is 3.45 eV, and without phonons nothing is absorbed between the two.", "The transition across r²SCAN+rVV10's least direct gap, at the zone-boundary point k = (0, 0, 0.5), is weak: its Kane energy 2|p|²/m is 0.99 eV, as a mean over polarisations. The first transition at that point whose mean Kane energy is 1 eV or more lies 1.54 eV higher.", "Some polarisation reaches 1 per μm at 3.69 eV, and at 4.05 eV all of them do, a spread of 0.36 eV. The first polarisation lies nearly perpendicular to the ab plane and the last along b, 90° apart.", "Up to 11 eV, the mean ε₂, smoothed by 0.1 eV, has peaks of 2.2 at 4.7 eV, 3.9 at 6.4 eV and 3.0 at 9.6 eV."]}, "run_times": {"this_property": ["HSE06 single point with band energies (8 atoms, 45 k-points, bands at 8 k-points): 17 s on 16 vCPUs (Intel Xeon).", "r²SCAN+rVV10 single point with independent-particle optics (8 atoms, 54 k-points, 86 bands, k·p interpolation between the k-points): 59 s on 4 vCPUs (Intel Xeon).", "r²SCAN+rVV10 single point with independent-particle optics (8 atoms, 54 k-points, 1 k-point for the optics, 21 empty bands): 38 s on 4 vCPUs (Intel Xeon).", "Together these used 11 vCPU-minutes."]}}